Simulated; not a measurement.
{"formula": "C13H15NOS2", "space_group": "P2_1", "property": "spin–orbit splittings at the band edges", "method": {"name": "r²SCAN with spin–orbit coupling", "program": "dft", "known_error": "In our tests on 11 semiconductors with no atom heavier than tellurium, r²SCAN's split-off energies were typically 5% under the measured ones (in Carrier and Wei, arXiv:cond-mat/0403409), while its gaps are usually too narrow, and its spin splittings have had only one test against measurement (Sakano et al., arXiv:1205.3005)."}, "notes": ["The bands, and so the gap, were made self-consistent with spin–orbit coupling, with no atom moved.", "Coordinates of k are in the reciprocal axes of the conventional cell.", "The remaining notes are on the crystal's structure and ground state.", "In a crystal of molecules, the gap in r²SCAN+rVV10 was typically 35 to 45% narrower than by G₀W₀ in our tests."], "structure": {"cell": {"a": 8.83, "b": 6.921, "c": 10.094, "beta": 96.42}, "sites": [["C", "2a", 0.0322, 0, 0.3357], ["C", "2a", 0.0746, 0.347, 0.7242], ["C", "2a", 0.1634, 0.0316, 0.2526], ["C", "2a", 0.1839, 0.7739, 0.905], ["C", "2a", 0.2181, 0.6383, 1.0053], ["C", "2a", 0.2377, 0.9469, 0.6975], ["C", "2a", 0.2665, 0.3766, 0.5571], ["C", "2a", 0.2793, 0.799, 0.8046], ["C", "2a", 0.3043, 0.1466, 0.7381], ["C", "2a", 0.3512, 0.5301, 1.009], ["C", "2a", 0.4125, 0.6893, 0.8094], ["C", "2a", 0.4499, 0.5584, 0.9127], ["C", "2a", 0.4663, 0.1711, 0.703], ["H", "2a", 0.0313, 0.633, 0.6519], ["H", "2a", 0.0731, 0.9554, 0.4374], ["H", "2a", 0.0811, 0.8604, 0.9032], ["H", "2a", 0.1138, 0.9596, 0.6803], ["H", "2a", 0.1219, 0.0732, 0.1506], ["H", "2a", 0.1411, 0.6192, 0.0804], ["H", "2a", 0.2374, 0.1458, 0.2974], ["H", "2a", 0.23, 0.8995, 0.2475], ["H", "2a", 0.2784, 0.9031, 0.6035], ["H", "2a", 0.3005, 0.1685, 0.8446], ["H", "2a", 0.378, 0.4233, 0.0865], ["H", "2a", 0.4439, -0.022, 0.0814], ["H", "2a", 0.4869, 0.7047, 0.7313], ["H", "2a", 0.4644, 0.7629, 0.2269], ["H", "2a", 0.4759, 0.5333, 0.3039], ["O", "2a", 0.0493, 0.2547, 0.8216], ["N", "2a", 0.2111, 0.3028, 0.6683], ["S", "2a", 0.1884, 0.527, 0.4412], ["S", "2a", 0.4467, 0.285, 0.5412]], "relaxed_in": "r²SCAN+rVV10", "starting_structure": "a measured one from the Crystallography Open Database"}, "values": {"r²SCAN_gap_without_the_coupling_eV": 2.98, "r²SCAN_gap_with_the_coupling_eV": 2.97, "valence_top_at": "near k = (0.21, 0, 0.42)", "conduction_bottom_at": "near k = (0, 0.33, 0)", "valence_spin_splitting_meV": 3, "conduction_spin_splitting_meV": 0}, "ground_state": {"method": "r²SCAN+rVV10", "program": "dft", "energy_above_hull_meV_per_atom": 151, "magnetic_order": "none"}, "notes_on_the_results": {"notes": ["Without the coupling, neither edge is a threefold level that lies clear of the other bands, so no split-off energy is given.", "Spins at the valence edge: the band's two branches lie 3.5 meV apart. The edge lies 0.152 Å⁻¹ from the zone-boundary point k = (0, 0, 0.5), where time reversal makes them meet, and 3.6 meV higher than the band there. That is more than the splitting, so the edge has been moved by something else, and no linear coefficient describes it.", "Spins at the conduction edge: the band's two branches lie within 1 meV of each other. The edge lies 0.151 Å⁻¹ from the zone-boundary point k = (0, 0.5, 0), where time reversal makes them meet, and 15 meV lower than the band there. That is more than the splitting, so the edge has been moved by something else, and no linear coefficient describes it.", "The remaining notes are on the crystal's structure and ground state.", "Its volume ends 9% smaller than in the measured structure from which it began. The calculation leaves out thermal and zero-point expansion."]}, "run_times": {"this_property": ["r²SCAN single point, 2 runs (64 atoms): 8 s (18 k-points) and 33 s (72 k-points) on 16 vCPUs (AMD EPYC).", "r²SCAN single point with band energies, 2 runs (64 atoms, 18 k-points): 23 s (bands at 70 k-points) and 27 s (bands at 27 k-points) on 16 vCPUs.", "r²SCAN+SOC single point with band energies (64 atoms, 18 k-points, with a search for the band edges over many further k-points): 2.9 min on 16 vCPUs (Intel Xeon).", "Together these used 70 vCPU-minutes."]}}